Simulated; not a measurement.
{"formula": "K3MoCl6", "space_group": "P2_1/c", "property": "effective masses", "method": {"name": "r²SCAN+U+rVV10 without spin–orbit coupling or phonons, as the bare bands' conductivity masses, averaged over each edge's carriers at 300 K", "program": "The DFT code and BoltzTraP2 26.3.1"}, "notes": ["A carrier's mass is the harmonic mean over directions.", "The distance to the next band is the least at one k-point, among the states within 0.1 eV of the edge.", "The moments are held in their order, which a real crystal may have lost at 300 K. Another order, even of nearly the same energy, can halve or double a heavy mass.", "Values are capped at 50 mₑ. A heavier mass is only rough, and the interpolation's noise can make it far too light.", "These masses can depend strongly on the U, and with the same U two codes differed by a quarter in one of our tests. Real carriers in such a crystal may hop as small polarons, which are left out.", "Coordinates of k are in the reciprocal axes of the conventional cell.", "The remaining notes are on the crystal's structure and ground state.", "r²SCAN+U+rVV10 can choose the wrong magnetic order, or give one to a crystal that really has none."], "caution": "Some of these results are doubtful; see the notes after them.", "values": {"electron_mass_mₑ": 8.7, "electron_masses_by_direction_mₑ": {"along b": 4.1, "at 16° from [10−1]": 16, "at 12° from [101]": 28}, "electron_density_of_states_mass_mₑ": 4.6, "effective_density_of_conduction_states_at_300_K_per_cm3": 2.5e+20, "conduction_bottom_at": "zone-boundary point k = (0.5, 0.5, −0.5)", "distance_to_the_next_conduction_band_of_its_spin_eV": 0.06, "hole_mass_mₑ": 14, "hole_masses_by_direction_mₑ": {"at 3° from a": 7.5, "along b": 16, "at 3° from the normal to the ab plane": "over 50"}, "hole_density_of_states_mass_mₑ": 7.5, "effective_density_of_valence_states_at_300_K_per_cm3": 5.2e+20, "valence_top_at": "zone-boundary point k = (0.5, 0.5, 0)", "distance_to_the_next_valence_band_of_its_spin_eV": 0.0}, "structure": {"cell": {"a": 12.629, "b": 7.528, "c": 11.953, "beta": 108.36}, "sites": [["K", "4e", 0.0947, 0.0549, 0.355], ["K", "4e", 0.317, 0.5681, 0.2644], ["K", "4e", 0.3181, 0.0706, 0.1143], ["Mo", "2a", 0, 0, 0], ["Mo", "2d", 0.5, 0, 0.5], ["Cl", "4e", 0.0947, 0.2244, 0.5999], ["Cl", "4e", 0.1215, 0.0022, 0.8752], ["Cl", "4e", 0.1317, 0.6818, 0.6524], ["Cl", "4e", 0.3473, 0.7021, 0.0057], ["Cl", "4e", 0.3507, 0.2094, 0.3931], ["Cl", "4e", 0.5004, 0.1357, 0.6895]], "relaxed_in": "r²SCAN+U+rVV10 (U = 2.7 eV on Mo)", "starting_structure": "a calculated one from the Materials Project"}, "ground_state": {"method": "r²SCAN+U+rVV10", "program": "dft", "energy_above_hull_meV_per_atom": 0, "magnetic_order": "antiferromagnetic"}, "notes_on_the_results": {"notes": ["Holes, whose edge lies at the zone-boundary point k = (0.5, 0.5, 0): 7.53 mₑ at 3° from a, 16.5 along b and 57 at 3° from the normal to the ab plane, with a harmonic mean of 14.2. Their density-of-states mass, with all bands and valleys, is 7.51 mₑ. At the edge's own wavevector, the next band of its spin lies 0.09 eV lower. Among the states within 0.1 eV of the edge, that vertical distance falls to zero.", "HSE06 puts the conduction bottom at Γ, so the electrons' masses may differ from these.", "The remaining notes are on the crystal's structure and ground state.", "Only estimates put some other structures of this formula higher, so one may still be lower. They rest partly on a stored DFT result in the DFT code's r²SCAN+U, shifted by a fit to the scale of the DFT code's r²SCAN+U+rVV10, and partly on a structure that a learned potential relaxed, and DFT didn't.", "The spins lie 7.1 Å or more apart and hardly couple, so they would be paramagnetic at all but the lowest temperatures.", "The gap in r²SCAN+U+rVV10 may be too narrow, but a U on Mo or W can also open a gap in a crystal that is really a metal."], "on_the_method": {"known_error": "We have no test on magnets or on bands as narrow as its electrons' and holes', whose masses depend strongly on the functional and the U, and whose real carriers often hop as small polarons."}}, "run_times": {"this_property": ["r²SCAN+U+rVV10 single point with band energies, 7 runs (40 atoms, 36 k-points, spin-polarised): from 79 s (bands at 28 k-points) to 4.6 min (bands at 218 k-points) on 16 vCPUs (AMD EPYC), summing to 23 min.", "BoltzTraP2, band interpolation and Boltzmann transport (40 atoms, 24 bands, 288 irreducible k-points): 5 s on 4 vCPUs (Intel Xeon).", "Together these used 6.0 vCPU-hours."]}}